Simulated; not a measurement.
{"formula": "C9H9NNaO7PS", "space_group": "P-1", "property": "electric field gradients and quadrupole couplings", "method": {"name": "r²SCAN+rVV10", "program": "dft", "known_error": "In our tests on 74 crystals, 83 quadrupole couplings of various elements lay typically 10% from the measured ones, and within 25% four times in five, though small ones can be far off."}, "notes": ["The gradients are for atoms at rest. Vzz is the tensor's principal value of largest size. A coupling is the size of eQVzz/h, for the isotope's tabulated quadrupole moment Q (Stone, IAEA, INDC(NDS)-0833, 2021). A site's number counts its element's sites in the structure's order.", "Our tests had no ²H, and no ¹⁴N in a molecule. Where water or a CH₃, NH₃ or NH₄ group turns, a measured coupling is an average, and can be far smaller.", "The remaining notes are on the crystal's structure and ground state.", "The gap in r²SCAN+rVV10 is typically 20 to 30% too narrow, by our tests."], "structure": {"cell": {"a": 6.206, "b": 8.836, "c": 11.626, "alpha": 98.76, "beta": 94.27, "gamma": 103.57}, "sites": [["Na", "2i", 0.2394, 0.2773, 0.2183], ["C", "2i", 0.0188, 0.6852, 0.5605], ["C", "2i", 0.0124, 0.9478, 0.3313], ["C", "2i", 0.0613, 0.2481, 0.5405], ["C", "2i", 0.0825, 0.8738, 0.4225], ["C", "2i", 0.2003, 0.1416, 0.9352], ["C", "2i", 0.2881, 0.0691, 0.8258], ["C", "2i", 0.2836, 0.3064, 0.5925], ["C", "2i", 0.3485, 0.2412, 0.6849], ["C", "2i", 0.459, 0.8803, 0.1652], ["P", "2i", 0.2189, 0.5823, 0.8494], ["O", "2i", 0.0483, 0.2176, 0.9147], ["O", "2i", 0.0629, 0.6827, 0.8912], ["O", "2i", 0.1067, 0.4048, 0.3888], ["O", "2i", 0.1276, 0.0627, 0.2959], ["O", "2i", 0.2353, 0.7353, 0.5891], ["O", "2i", 0.2728, 0.1263, 0.032], ["O", "2i", 0.385, 0.6489, 0.77], ["N", "2i", 0.206, 0.1179, 0.7201], ["H", "2i", -0.0032, 0.2594, 0.9933], ["H", "2i", 0.0897, 0.4331, 0.7934], ["H", "2i", 0.2311, 0.9407, 0.8183], ["H", "2i", 0.2525, 0.9197, 0.4632], ["H", "2i", 0.2858, 0.6925, 0.6607], ["H", "2i", 0.3375, 0.5512, 0.9482], ["H", "2i", 0.398, 0.4007, 0.5626], ["H", "2i", 0.3846, 0.8585, 0.0747], ["H", "2i", 0.39, 0.9672, 0.2168], ["S", "2i", 0.3974, 0.6981, 0.2265]], "relaxed_in": "r²SCAN+rVV10", "starting_structure": "a measured one from the Crystallography Open Database"}, "values": {"sites": {"Na": {"Vzz_1e21_V_per_m2": -0.87, "asymmetry": 0.46, "Vzz_axis": "towards a neighbouring O", "isotope": "23Na", "quadrupole_coupling_size_MHz": 2.18, "highest_NQR_line_MHz": 1.13}, "C1": {"Vzz_1e21_V_per_m2": 3.73, "asymmetry": 0.69}, "C2": {"Vzz_1e21_V_per_m2": -2.91, "asymmetry": 0.66}, "C3": {"Vzz_1e21_V_per_m2": 2.96, "asymmetry": 0.44}, "C4": {"Vzz_1e21_V_per_m2": 2.0, "asymmetry": 0.41}, "C5": {"Vzz_1e21_V_per_m2": 3.76, "asymmetry": 0.7}, "C6": {"Vzz_1e21_V_per_m2": 3.07, "asymmetry": 0.47}, "C7": {"Vzz_1e21_V_per_m2": 1.36, "asymmetry": 0.63}, "C8": {"Vzz_1e21_V_per_m2": -2.48, "asymmetry": 0.14}, "C9": {"Vzz_1e21_V_per_m2": 3.25, "asymmetry": 0.59}, "P": {"Vzz_1e21_V_per_m2": -1.46, "asymmetry": 0.71}, "O1": {"Vzz_1e21_V_per_m2": 11.9, "asymmetry": 0.05, "isotope": "17O", "quadrupole_coupling_size_MHz": 7.37, "highest_NQR_line_MHz": 2.21}, "O2": {"Vzz_1e21_V_per_m2": 8.24, "asymmetry": 0.24, "isotope": "17O", "quadrupole_coupling_size_MHz": 5.1, "highest_NQR_line_MHz": 1.51}, "O3": {"Vzz_1e21_V_per_m2": -14.4, "asymmetry": 0.19, "isotope": "17O", "quadrupole_coupling_size_MHz": 8.93, "highest_NQR_line_MHz": 2.66}, "O4": {"Vzz_1e21_V_per_m2": -13.5, "asymmetry": 0.63, "isotope": "17O", "quadrupole_coupling_size_MHz": 8.34, "highest_NQR_line_MHz": 2.35}, "O5": {"Vzz_1e21_V_per_m2": 12.2, "asymmetry": 0.03, "isotope": "17O", "quadrupole_coupling_size_MHz": 7.56, "highest_NQR_line_MHz": 2.27}, "O6": {"Vzz_1e21_V_per_m2": -14.0, "asymmetry": 0.14, "isotope": "17O", "quadrupole_coupling_size_MHz": 8.66, "highest_NQR_line_MHz": 2.59}, "O7": {"Vzz_1e21_V_per_m2": 7.87, "asymmetry": 0.36, "isotope": "17O", "quadrupole_coupling_size_MHz": 4.87, "highest_NQR_line_MHz": 1.43}, "N": {"Vzz_1e21_V_per_m2": -6.4, "asymmetry": 0.2, "isotope": "14N", "quadrupole_coupling_size_MHz": 3.16, "highest_NQR_line_MHz": 2.53}, "H1": {"Vzz_1e21_V_per_m2": 1.78, "asymmetry": 0.19, "isotope": "2H", "quadrupole_coupling_size_MHz": 0.123, "highest_NQR_line_MHz": 0.098}, "H2": {"Vzz_1e21_V_per_m2": 1.66, "asymmetry": 0.02, "isotope": "2H", "quadrupole_coupling_size_MHz": 0.115, "highest_NQR_line_MHz": 0.087}, "H3": {"Vzz_1e21_V_per_m2": 2.59, "asymmetry": 0.05, "isotope": "2H", "quadrupole_coupling_size_MHz": 0.179, "highest_NQR_line_MHz": 0.136}, "H4": {"Vzz_1e21_V_per_m2": 2.92, "asymmetry": 0.06, "isotope": "2H", "quadrupole_coupling_size_MHz": 0.202, "highest_NQR_line_MHz": 0.154}, "H5": {"Vzz_1e21_V_per_m2": 2.03, "asymmetry": 0.16, "isotope": "2H", "quadrupole_coupling_size_MHz": 0.14, "highest_NQR_line_MHz": 0.111}, "H6": {"Vzz_1e21_V_per_m2": 1.61, "asymmetry": 0.01, "isotope": "2H", "quadrupole_coupling_size_MHz": 0.111, "highest_NQR_line_MHz": 0.084}, "H7": {"Vzz_1e21_V_per_m2": 2.93, "asymmetry": 0.08, "isotope": "2H", "quadrupole_coupling_size_MHz": 0.202, "highest_NQR_line_MHz": 0.156}, "H8": {"Vzz_1e21_V_per_m2": 2.78, "asymmetry": 0.03, "isotope": "2H", "quadrupole_coupling_size_MHz": 0.192, "highest_NQR_line_MHz": 0.145}, "H9": {"Vzz_1e21_V_per_m2": 2.63, "asymmetry": 0.04, "isotope": "2H", "quadrupole_coupling_size_MHz": 0.182, "highest_NQR_line_MHz": 0.138}, "S": {"Vzz_1e21_V_per_m2": -23.1, "asymmetry": 0.79, "isotope": "33S", "quadrupole_coupling_size_MHz": 38.8, "highest_NQR_line_MHz": 21.3}}}, "ground_state": {"method": "r²SCAN+rVV10", "program": "dft", "energy_above_hull_meV_per_atom": 240, "magnetic_order": "none"}, "run_times": {"this_property": ["r²SCAN+rVV10 single point with electric field gradients (58 atoms, 72 k-points): 38 s on 16 vCPUs (AMD EPYC)."]}}